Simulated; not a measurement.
{"formula": "InP", "space_group": "Fm-3m", "property": "band gap", "method": {"name": "HSE06, without phonons or spin–orbit coupling", "program": "dft", "known_error": "In our tests HSE06 closed several narrow gaps, of up to 0.3 eV, and an optical one of 0.75 eV. A zero can also be false where the real crystal has a lower symmetry."}, "notes": ["The remaining notes are on the crystal's structure and ground state.", "A real form can lie above another if it is made at high pressure or temperature. DFT can also misrank two forms, as r²SCAN puts rutile above anatase, and hcp Co above bcc."], "structure": {"cell": {"a": 5.495}, "sites": [["In", "4a", 0, 0, 0], ["P", "4b", 0.5, 0.5, 0.5]], "relaxed_in": "r²SCAN", "starting_structure": "a calculated one from the Materials Project"}, "values": {"band_gap_eV": 0.0, "band_gap_with_spin_orbit_eV": null}, "measured": ["Measured on InP (F-43m): band gap 1.3 eV (p-type).", "Measured on InP (F-43m): band gap 1.34 eV (298 K).", "Measured on InP (phase not stated): band gap 1.35 eV (direct, unstrained)."], "ground_state": {"method": "r²SCAN", "program": "dft", "energy_above_hull_meV_per_atom": 277, "band_gap_eV": 0.0, "magnetic_order": "none"}, "notes_on_the_results": {"notes": ["HSE06 with spin–orbit coupling wasn't run, since so plain a metal would have no gap with it either.", "The remaining notes are on the crystal's structure and ground state.", "The crystal lies 277 meV per atom above another structure of this formula, a measured one (COD 9008852) in space group F-43m."]}, "run_times": {"this_property": ["HSE06 single point with band energies (2 atoms, 7×7×7 k-mesh, bands at 3 k-points): 10 s on 16 vCPUs (AMD EPYC)."]}}